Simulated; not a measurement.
{"formula": "C8H16N2S4", "space_group": "P2_1/c", "property": "spin–orbit splittings at the band edges", "method": {"name": "r²SCAN with spin–orbit coupling", "program": "dft", "known_error": "In our tests on 11 semiconductors with no atom heavier than tellurium, r²SCAN's split-off energies were typically 5% under the measured ones (in Carrier and Wei, arXiv:cond-mat/0403409), while its gaps are usually too narrow, and its spin splittings have had only one test against measurement (Sakano et al., arXiv:1205.3005)."}, "notes": ["The bands, and so the gap, were made self-consistent with spin–orbit coupling, with no atom moved.", "The crystal has an inversion, which with time reversal keeps every level twofold, so no band's spins are split.", "Coordinates of k are in the reciprocal axes of the conventional cell.", "The remaining notes are on the crystal's structure and ground state.", "In a crystal of molecules, the gap in r²SCAN+rVV10 was typically 35 to 45% narrower than by G₀W₀ in our tests."], "structure": {"cell": {"a": 5.98, "b": 7.512, "c": 13.239, "beta": 92.22}, "sites": [["C", "4e", 0.0063, 0.2177, 0.1672], ["C", "4e", 0.2681, 0.138, 0.3036], ["C", "4e", 0.3462, 0.0337, 0.1344], ["C", "4e", 0.4352, 0.5638, 0.0323], ["H", "4e", 0.0366, 0.6663, 0.4079], ["H", "4e", 0.0346, 0.1385, 0.6629], ["H", "4e", 0.1305, 0.6936, 0.2826], ["H", "4e", 0.2737, 0.0522, 0.0585], ["H", "4e", 0.2549, 0.5472, 0.0191], ["H", "4e", 0.3534, 0.6084, 0.652], ["H", "4e", 0.4825, 0.7017, 0.0183], ["H", "4e", 0.5161, 0.0876, 0.1373], ["N", "4e", 0.2073, 0.1267, 0.2056], ["S", "4e", 0.124, 0.2511, 0.3881], ["S", "4e", 0.4803, 0.5207, 0.1656]], "relaxed_in": "r²SCAN+rVV10", "starting_structure": "a measured one from the Crystallography Open Database"}, "values": {"r²SCAN_gap_without_the_coupling_eV": 3.42, "r²SCAN_gap_with_the_coupling_eV": 3.42, "valence_top_at": "near k = (0, 0, 0.33)", "conduction_bottom_at": "near k = (0.31, 0, 0.21)", "valence_spin_splitting_meV": 0, "valence_spin_splitting_coefficient_α_eV_Å": 0, "conduction_spin_splitting_meV": 0, "conduction_spin_splitting_coefficient_α_eV_Å": 0}, "ground_state": {"method": "r²SCAN+rVV10", "program": "dft", "energy_above_hull_meV_per_atom": 140, "magnetic_order": "none"}, "notes_on_the_results": {"notes": ["Without the coupling, neither edge is a threefold level that lies clear of the other bands, so no split-off energy is given.", "The remaining notes are on the crystal's structure and ground state.", "Its volume ends 7% smaller than in the measured structure from which it began. The calculation leaves out thermal and zero-point expansion."]}, "run_times": {"this_property": ["r²SCAN single point, 2 runs (60 atoms): 10 s (16 k-points) and 12 s (72 k-points) on 16 vCPUs (AMD EPYC).", "r²SCAN single point with band energies, 3 runs (60 atoms, 16 k-points): from 8 s (bands at 10 k-points) to 20 s (bands at 56 k-points) on 16 vCPUs (AMD EPYC), summing to 43 s.", "r²SCAN+SOC single point with band energies (60 atoms, 16 k-points, with a search for the band edges over many further k-points): 22 s on 16 vCPUs (AMD EPYC).", "Together these used 23 vCPU-minutes."]}}